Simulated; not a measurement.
{"subject": "A step of wet etching: the Si–N bond of Si(OSi(OH)₃)(OH)₂–NHSiH₃, attacked in water by water, with 3 further water molecules", "context": "The cluster is a free molecule that stands for one site of nitride with silica on it, with no lattice to hold it. The etchant is met in rinses and every aqueous bath. Clusters and etchants are crossed systematically, so this needn't be a workable etch, and one step's rate isn't a film's etch rate.", "cluster_smiles": "O[Si](O)(O)O[Si:1](O)(O)[NH:2][SiH3]", "etchant_smiles": "[OH2:3]", "numbered_atoms": "1 is the centre, 2 leaves it, and 3 or an atom like it attacks. Protons on N, O, S and halogens are free to move, so the names are of the starting forms.", "total_charge": 0, "method": {"search": "A learned potential (OrbMol-v2), with a correction for the solvent that we fitted to DFT, searched at random for the complexes, intermediates and saddles, with protons passing directly or by way of the other molecules. It kept only paths on which the named etchant breaks the named bond, though a water may bind the centre too, and which leave the cluster's other bonds whole. So an attack by another of the molecules, on another bond or on a capping group may be faster. Most of that search ran on a quicker network that we taught to copy the potential, which then refined the lowest. All structures are closed shells, so no path by way of radicals, or of the solid's own electrons and holes, was searched.", "structures_and_vibrations": "B3LYP-D4 in PySCF, in a C-PCM continuum of water with SMD's radii (but at least 2 Å for metals), then converged the lowest candidates, followed each saddle downhill to both its ends by relaxations in short steps, and gave the vibrations, by differences of its forces. Its basis is def2-SVP on H to F, and def2-TZVP on heavier atoms without the main groups' f functions, with diffuse functions on N, chalcogens and halogens. Every structure, vibration and energy here is from DFT or beyond. ", "energies": "Final energies are single points by PySCF, in the def2-TZVPD basis with density fitting, in SMD's continuum of water at 25 °C, with SMD18's radii for Br and I and at least 2 Å for each metal. Elements past Kr have def2's scalar-relativistic core potentials, and there is no other relativity, no spin–orbit coupling and no counterpoise correction. The second continuum is C-PCM, with 1.2 times the van der Waals radii (1.32 Å for H, and at least 2.4 Å for metals) and no surface tensions. The values in a vacuum are on the same structures. There most ions with two or more negative charges don't bind their last electrons, which only the basis holds in. CCSD(T) is a composite estimate of its basis limit in a vacuum, with ωB97M-V's solvation energy added: Hartree–Fock in quadruple zeta, MP2's correlation extrapolated from triple and quadruple zeta (both by PySCF), and Psi4's DLPNO-CCSD(T) less its local MP2 in triple zeta, with its normal cut-offs, but for a tight one on pairs and looser ones on triples. The bases are jun-cc-pV(n+d)Z for H, B to F and Al to Cl, cc-pwCVnZ for the d block, and aug-cc-pwCVnZ less its highest diffuse shell for the heavier p block, with core potentials from Cu on. The d block's outer cores and the heavier p block's d shells are correlated, and other cores are frozen. On 14 small reactions of ours, the local approximation was 0.014 eV (0.6% of their mean size) from canonical CCSD(T) on average, and at most 0.04 eV (3%), and bound every complex a little too weakly.", "charges_and_bond_orders": "Charges, Wiberg's bond orders (both in intrinsic atomic orbitals) and frontier levels are ωB97M-V's in SMD. Atoms are numbered by their lines in that point's own structure, and angles are in degrees.", "free_energies": "A free energy adds to each method's energy the zero-point and thermal terms of a rigid rotor and harmonic oscillator, with Grimme's free-rotor entropy for soft modes, at 1 mol/L. Each state is the lowest arrangement that was found for it, with no symmetry number or entropy of conformers, so values are for one bond. Changes of conformer and of hydrogen bonds, the moves of protons away from an intermediate's centre or within the reactants' and products' complexes, and a metal's uptake of water are all taken to be fast.", "barriers_and_rates": "The barrier is the largest rise in free energy along the path, from the separate reactants, their complex, or any intermediate that is reached before that rise's top. B3LYP-D4, with estimated thermal terms, judges which minima off the path are so reached. But where such a minimum seemed deep enough to raise the barrier, and its way in lay within about 30 kJ/mol of that top, ωB97M-V at 25 °C settles it for all methods. Every method's barrier is along the path that is lowest by ωB97M-V, which needn't be its own lowest. Rates are Eyring's, with no tunnelling or recrossing. The continuum is that of pure water at 25 °C at every temperature, which is a rough stand-in for a hot or concentrated bath, and its own entropy is counted in the energy. Bringing molecules together costs a gas's entropy here, so a barrier from the separate reactants probably grows too fast with temperature, by roughly 15 kJ/mol in 100 K, and these rates give no reliable activation energy."}, "known_errors": "These calculations missed their check against measurements, in every method. On 31 measured rates of molecules in water, ωB97M-V's barriers are 13 kJ/mol (17%) off on average, which is over a hundredfold in rate. It orders 49 of 53 clearly different pairs of molecules' rates rightly, but its differences are about as far off as the measured ones are large. Against 19 etch rates of Si, Ge and their compounds, each taken as one site's barrier, it's 27 kJ/mol (30%) off, and orders only 16 of 21 clear pairs rightly, so it doesn't predict selectivities. Its 22 activation energies are 30 kJ/mol (51%) too low on average. No molecule tested an oxidation, fluoride's attack on Si, or any bond of Si or Ge but Si–O, and nothing tested HfO₂, ZrO₂, a low-k film or any III–V compound but AlN. For Si–N bonds, ωB97M-V's barriers are 38 kJ/mol (40%) too low on average against six etch rates of silicon nitride, and they wrongly make it faster than silica in dilute HF. In our own tests, three new searches in place of the one, with an earlier and less thorough way of following them up, moved 102 barriers by 4 kJ/mol (6%) on average, 13 of them by over 10, and by at most 26. Converging and vibrating the structures again in a triple-zeta basis on every atom moved 21 smaller cases' barriers by 1.2 kJ/mol (1.4%) on average, and by at most 4. The forces leave out the grid's response. Adding it, on a finer grid, moved 34 structures' free energies by 0.3 kJ/mol on average (0.4% of a typical barrier), and by at most 3.", "separate_reactants": {"about": "The zero of every level is the cluster alone at 1 mol/L, and the etchant together with its waters at 13.8 mol/L, which is pure water's 55.3 shared among such clusters, each in the continuum.", "cluster": {"centre": "Si6", "centre's_charge": 1.92, "centre's_neighbours": [{"atoms": "Si6–N9", "group": "NH(Si), which leaves", "length_ang": 1.702, "bond_order": 0.79, "charge": -1.21, "hydrogen_bonds_accepted": 0}, {"atoms": "Si6–O5", "group": "O(Si)", "length_ang": 1.635, "bond_order": 0.68, "charge": -1.02, "hydrogen_bonds_accepted": 0, "angle_from_the_leaving_atom": 104}, {"atoms": "Si6–O7", "group": "OH", "length_ang": 1.637, "bond_order": 0.76, "charge": -0.91, "hydrogen_bonds_accepted": 0, "angle_from_the_leaving_atom": 115}, {"atoms": "Si6–O8", "group": "OH", "length_ang": 1.64, "bond_order": 0.75, "charge": -0.91, "hydrogen_bonds_accepted": 0, "angle_from_the_leaving_atom": 115}], "highest_filled_eV": -9.941, "lowest_empty_eV": 0.56, "imaginary_modes_counted_as_real_per_cm": ["16i"]}, "etchant_with_its_waters": {"molecules": "4 H₂O", "highest_filled_eV": -11.552}}, "mechanism": "associative: the centre takes a new group, and the bond breaks afterwards", "lowest_path_found": [{"point": "the reactants' complex", "molecules": "Si₃H₉NO₆ + 4 H₂O", "free_energy_at_25_C_kJ_per_mol": {"ωB97M-V": 3.2, "PBE0-D3(BJ)": -3.5, "r²SCAN-D4": -5.7, "LC-ωPBE-D3(BJ)": 5.5, "ωB97M-V in C-PCM": -1.0}, "energy_without_thermal_terms_by_ωB97M-V_kJ_per_mol": -62.0, "centre": "Si6", "centre's_charge": 1.89, "centre's_neighbours": [{"atoms": "Si6–N9", "group": "NH(Si), which leaves", "length_ang": 1.7, "bond_order": 0.79, "charge": -1.2, "hydrogen_bonds_accepted": 0}, {"atoms": "Si6–O5", "group": "O(Si)", "length_ang": 1.638, "bond_order": 0.69, "charge": -1.02, "hydrogen_bonds_accepted": 0, "angle_from_the_leaving_atom": 105}, {"atoms": "Si6–O7", "group": "OH", "length_ang": 1.65, "bond_order": 0.73, "charge": -0.9, "hydrogen_bonds_accepted": 1, "angle_from_the_leaving_atom": 114}, {"atoms": "Si6–O8", "group": "OH", "length_ang": 1.633, "bond_order": 0.78, "charge": -0.93, "hydrogen_bonds_accepted": 0, "angle_from_the_leaving_atom": 111}]}, {"point": "saddle 1", "what": "Between the two ends of its descents, Si6–O12 forms.", "unstable_mode_per_cm": "140i", "that_mode_mostly_changes": ["Si6–O12"], "free_energy_at_25_C_kJ_per_mol": {"ωB97M-V": 74.3, "PBE0-D3(BJ)": 72.0, "r²SCAN-D4": 64.3, "LC-ωPBE-D3(BJ)": 76.6, "ωB97M-V in C-PCM": 73.6}, "energy_without_thermal_terms_by_ωB97M-V_kJ_per_mol": 5.0, "centre": "Si6", "centre's_charge": 1.88, "centre's_neighbours": [{"atoms": "Si6–N9", "group": "NH₂(Si), which leaves", "length_ang": 1.863, "bond_order": 0.52, "charge": -0.95, "hydrogen_bonds_accepted": 0}, {"atoms": "Si6–O5", "group": "O(Si)", "length_ang": 1.62, "bond_order": 0.73, "charge": -1.03, "hydrogen_bonds_accepted": 0, "angle_from_the_leaving_atom": 97}, {"atoms": "Si6–O7", "group": "OH", "length_ang": 1.62, "bond_order": 0.81, "charge": -0.92, "hydrogen_bonds_accepted": 0, "angle_from_the_leaving_atom": 96}, {"atoms": "Si6–O8", "group": "OH", "length_ang": 1.636, "bond_order": 0.76, "charge": -0.9, "hydrogen_bonds_accepted": 0, "angle_from_the_leaving_atom": 95}, {"atoms": "Si6–O12", "group": "OH₂", "length_ang": 2.362, "bond_order": 0.2, "charge": -0.76, "hydrogen_bonds_accepted": 0, "angle_from_the_leaving_atom": 177}]}, {"point": "intermediate 1", "what": "an adduct", "molecules": "Si₃H₁₁NO₇ + 3 H₂O", "free_energy_at_25_C_kJ_per_mol": {"ωB97M-V": 68.8, "PBE0-D3(BJ)": 64.3, "r²SCAN-D4": 55.8, "LC-ωPBE-D3(BJ)": 65.6, "ωB97M-V in C-PCM": 79.5}, "energy_without_thermal_terms_by_ωB97M-V_kJ_per_mol": -9.1, "centre": "Si6", "centre's_charge": 1.87, "centre's_neighbours": [{"atoms": "Si6–N9", "group": "NH₂(Si), which leaves", "length_ang": 1.952, "bond_order": 0.44, "charge": -0.93, "hydrogen_bonds_accepted": 0}, {"atoms": "Si6–O5", "group": "O(Si)", "length_ang": 1.639, "bond_order": 0.69, "charge": -1.02, "hydrogen_bonds_accepted": 0, "angle_from_the_leaving_atom": 89}, {"atoms": "Si6–O7", "group": "OH", "length_ang": 1.661, "bond_order": 0.72, "charge": -0.89, "hydrogen_bonds_accepted": 1, "angle_from_the_leaving_atom": 88}, {"atoms": "Si6–O8", "group": "OH", "length_ang": 1.653, "bond_order": 0.74, "charge": -0.9, "hydrogen_bonds_accepted": 0, "angle_from_the_leaving_atom": 88}, {"atoms": "Si6–O12", "group": "OH₂", "length_ang": 1.873, "bond_order": 0.44, "charge": -0.72, "hydrogen_bonds_accepted": 0, "angle_from_the_leaving_atom": 176}]}, {"point": "saddle 2", "what": "Between the two ends of its descents, H26 moves from O12 to O14 and H31 moves from O14 to O3.", "unstable_mode_per_cm": "658i", "that_mode_mostly_changes": ["O14–H26", "O12–H26"], "free_energy_at_25_C_kJ_per_mol": {"ωB97M-V": 64.9, "PBE0-D3(BJ)": 55.9, "r²SCAN-D4": 44.9, "LC-ωPBE-D3(BJ)": 59.6, "ωB97M-V in C-PCM": 68.7}, "energy_without_thermal_terms_by_ωB97M-V_kJ_per_mol": 0.3, "note": "By ωB97M-V, with the thermal terms, it lies under a neighbouring minimum, and so is no barrier from that side.", "centre": "Si6", "centre's_charge": 1.86, "centre's_neighbours": [{"atoms": "Si6–N9", "group": "NH₂(Si), which leaves", "length_ang": 1.961, "bond_order": 0.43, "charge": -0.94, "hydrogen_bonds_accepted": 0}, {"atoms": "Si6–O5", "group": "O(Si)", "length_ang": 1.633, "bond_order": 0.69, "charge": -1.03, "hydrogen_bonds_accepted": 0, "angle_from_the_leaving_atom": 91}, {"atoms": "Si6–O7", "group": "OH", "length_ang": 1.664, "bond_order": 0.73, "charge": -0.91, "hydrogen_bonds_accepted": 0, "angle_from_the_leaving_atom": 86}, {"atoms": "Si6–O8", "group": "OH", "length_ang": 1.66, "bond_order": 0.72, "charge": -0.9, "hydrogen_bonds_accepted": 0, "angle_from_the_leaving_atom": 87}, {"atoms": "Si6–O12", "group": "OH₂", "length_ang": 1.852, "bond_order": 0.47, "charge": -0.76, "hydrogen_bonds_accepted": 0, "angle_from_the_leaving_atom": 179}], "other_changing_bonds": [{"atoms": "O3–H31", "length_ang": 1.408, "bond_order": 0.26}, {"atoms": "O12–H26", "length_ang": 1.169, "bond_order": 0.46}, {"atoms": "O14–H26", "length_ang": 1.256, "bond_order": 0.38}, {"atoms": "O14–H31", "length_ang": 1.077, "bond_order": 0.58}]}, {"point": "intermediate 2", "what": "an adduct", "molecules": "Si₃H₁₁NO₇ + 3 H₂O", "free_energy_at_25_C_kJ_per_mol": {"ωB97M-V": 18.7, "PBE0-D3(BJ)": 18.0, "r²SCAN-D4": 11.5, "LC-ωPBE-D3(BJ)": 19.9, "ωB97M-V in C-PCM": 18.3}, "energy_without_thermal_terms_by_ωB97M-V_kJ_per_mol": -58.9, "centre": "Si6", "centre's_charge": 1.86, "centre's_neighbours": [{"atoms": "Si6–N9", "group": "NH₂(Si), which leaves", "length_ang": 2.017, "bond_order": 0.39, "charge": -0.93, "hydrogen_bonds_accepted": 0}, {"atoms": "Si6–O5", "group": "O(Si)", "length_ang": 1.658, "bond_order": 0.65, "charge": -1.02, "hydrogen_bonds_accepted": 0, "angle_from_the_leaving_atom": 88}, {"atoms": "Si6–O7", "group": "OH", "length_ang": 1.681, "bond_order": 0.68, "charge": -0.89, "hydrogen_bonds_accepted": 1, "angle_from_the_leaving_atom": 85}, {"atoms": "Si6–O8", "group": "OH", "length_ang": 1.671, "bond_order": 0.71, "charge": -0.9, "hydrogen_bonds_accepted": 0, "angle_from_the_leaving_atom": 84}, {"atoms": "Si6–O12", "group": "OH", "length_ang": 1.744, "bond_order": 0.6, "charge": -0.9, "hydrogen_bonds_accepted": 1, "angle_from_the_leaving_atom": 175}]}, {"point": "saddle 3", "what": "Between the two ends of its descents, Si6–N9 breaks.", "unstable_mode_per_cm": "170i", "that_mode_mostly_changes": ["Si6–N9"], "free_energy_at_25_C_kJ_per_mol": {"ωB97M-V": 20.1, "PBE0-D3(BJ)": 22.8, "r²SCAN-D4": 14.3, "LC-ωPBE-D3(BJ)": 26.1, "ωB97M-V in C-PCM": 19.9}, "energy_without_thermal_terms_by_ωB97M-V_kJ_per_mol": -47.4, "centre": "Si6", "centre's_charge": 1.91, "centre's_neighbours": [{"atoms": "Si6–N9", "group": "NH₂(Si), which leaves", "length_ang": 2.49, "bond_order": 0.18, "charge": -0.97, "hydrogen_bonds_accepted": 0}, {"atoms": "Si6–O5", "group": "O(Si)", "length_ang": 1.629, "bond_order": 0.71, "charge": -1.01, "hydrogen_bonds_accepted": 0, "angle_from_the_leaving_atom": 81}, {"atoms": "Si6–O7", "group": "OH", "length_ang": 1.657, "bond_order": 0.71, "charge": -0.88, "hydrogen_bonds_accepted": 1, "angle_from_the_leaving_atom": 78}, {"atoms": "Si6–O8", "group": "OH", "length_ang": 1.646, "bond_order": 0.75, "charge": -0.89, "hydrogen_bonds_accepted": 0, "angle_from_the_leaving_atom": 78}, {"atoms": "Si6–O12", "group": "OH", "length_ang": 1.691, "bond_order": 0.67, "charge": -0.9, "hydrogen_bonds_accepted": 1, "angle_from_the_leaving_atom": 174}]}, {"point": "the products' complex", "molecules": "Si₂H₆O₇ + SiH₅N + 3 H₂O", "free_energy_at_25_C_kJ_per_mol": {"ωB97M-V": -24.5, "PBE0-D3(BJ)": -30.3, "r²SCAN-D4": -36.5, "LC-ωPBE-D3(BJ)": -22.4, "ωB97M-V in C-PCM": -26.7}, "energy_without_thermal_terms_by_ωB97M-V_kJ_per_mol": -84.1, "centre": "Si6", "centre's_charge": 1.95, "centre's_neighbours": [{"atoms": "Si6–N9", "group": "NH₂(Si), which leaves", "length_ang": 4.278, "bond_order": 0, "charge": -0.99, "hydrogen_bonds_accepted": 1}, {"atoms": "Si6–O5", "group": "O(Si)", "length_ang": 1.63, "bond_order": 0.7, "charge": -1.02, "hydrogen_bonds_accepted": 0}, {"atoms": "Si6–O7", "group": "OH", "length_ang": 1.632, "bond_order": 0.76, "charge": -0.91, "hydrogen_bonds_accepted": 0}, {"atoms": "Si6–O8", "group": "OH", "length_ang": 1.632, "bond_order": 0.76, "charge": -0.93, "hydrogen_bonds_accepted": 0}, {"atoms": "Si6–O12", "group": "OH", "length_ang": 1.634, "bond_order": 0.76, "charge": -0.94, "hydrogen_bonds_accepted": 0}]}], "barrier": {"at_25_C_kJ_per_mol": {"ωB97M-V": 74.3, "PBE0-D3(BJ)": 75.5, "r²SCAN-D4": 69.9, "LC-ωPBE-D3(BJ)": 76.6, "ωB97M-V in C-PCM": 80.5}, "range_over_the_methods_kJ_per_mol": 10.6, "that_range_as_percent_of_ωB97M-V's_barrier": 14, "by_ωB97M-V_it_runs": "from the separate reactants to saddle 1", "its_parts_by_ωB97M-V_kJ_per_mol": {"energy_in_a_vacuum": 1.4, "the_continuum": 3.5, "zero_point_energy": 16.8, "thermal_enthalpy": -5.4, "minus_T_times_entropy": 58.0}, "the_same_rise_by_the_structures'_B3LYP-D4_kJ_per_mol": 66.0}, "rates": [{"celsius": 25, "barrier_by_ωB97M-V_kJ_per_mol": 74.3, "log10_of_the_rate_per_second_in_pure_water": {"ωB97M-V": -0.2, "PBE0-D3(BJ)": -0.4, "r²SCAN-D4": 0.5, "LC-ωPBE-D3(BJ)": -0.6, "ωB97M-V in C-PCM": -1.3}}, {"celsius": 80, "barrier_by_ωB97M-V_kJ_per_mol": 85.3, "log10_of_the_rate_per_second_in_pure_water": {"ωB97M-V": 0.3, "PBE0-D3(BJ)": 0.6, "r²SCAN-D4": 1.7, "LC-ωPBE-D3(BJ)": -0.1, "ωB97M-V in C-PCM": -0.6}}, {"celsius": 160, "barrier_by_ωB97M-V_kJ_per_mol": 101.4, "log10_of_the_rate_per_second_in_pure_water": {"ωB97M-V": 0.7, "PBE0-D3(BJ)": 1.0, "r²SCAN-D4": 1.9, "LC-ωPBE-D3(BJ)": 0.5, "ωB97M-V in C-PCM": -0.1}}], "another_path": {"mechanism": "associative: the centre takes a new group, and the bond breaks afterwards", "points": ["the reactants' complex", {"point": "saddle 4", "what": "Between the two ends of its descents, Si6–O12 forms.", "unstable_mode_per_cm": "138i", "that_mode_mostly_changes": ["Si6–O12"], "free_energy_at_25_C_kJ_per_mol": {"ωB97M-V": 80.5, "PBE0-D3(BJ)": 78.2, "r²SCAN-D4": 71.2, "LC-ωPBE-D3(BJ)": 81.8, "ωB97M-V in C-PCM": 83.9}, "energy_without_thermal_terms_by_ωB97M-V_kJ_per_mol": 12.2, "centre": "Si6", "centre's_charge": 1.83, "centre's_neighbours": [{"atoms": "Si6–N9", "group": "NH₂(Si), which leaves", "length_ang": 1.93, "bond_order": 0.44, "charge": -0.94, "hydrogen_bonds_accepted": 0}, {"atoms": "Si6–O5", "group": "O(Si)", "length_ang": 1.645, "bond_order": 0.66, "charge": -1.02, "hydrogen_bonds_accepted": 0, "angle_from_the_leaving_atom": 93}, {"atoms": "Si6–O7", "group": "OH", "length_ang": 1.653, "bond_order": 0.74, "charge": -0.91, "hydrogen_bonds_accepted": 0, "angle_from_the_leaving_atom": 91}, {"atoms": "Si6–O8", "group": "O", "length_ang": 1.573, "bond_order": 1.01, "charge": -1.11, "hydrogen_bonds_accepted": 1, "angle_from_the_leaving_atom": 99}, {"atoms": "Si6–O12", "group": "OH₂", "length_ang": 2.288, "bond_order": 0.22, "charge": -0.76, "hydrogen_bonds_accepted": 0, "angle_from_the_leaving_atom": 171}]}, {"point": "intermediate 3", "what": "an adduct", "molecules": "Si₃H₁₁NO₇ + 3 H₂O", "free_energy_at_25_C_kJ_per_mol": {"ωB97M-V": 75.9, "PBE0-D3(BJ)": 73.9, "r²SCAN-D4": 66.1, "LC-ωPBE-D3(BJ)": 76.6, "ωB97M-V in C-PCM": 83.6}, "energy_without_thermal_terms_by_ωB97M-V_kJ_per_mol": 4.4, "centre": "Si6", "centre's_charge": 1.82, "centre's_neighbours": [{"atoms": "Si6–N9", "group": "NH₂(Si), which leaves", "length_ang": 1.98, "bond_order": 0.4, "charge": -0.94, "hydrogen_bonds_accepted": 0}, {"atoms": "Si6–O5", "group": "O(Si)", "length_ang": 1.657, "bond_order": 0.65, "charge": -1.03, "hydrogen_bonds_accepted": 0, "angle_from_the_leaving_atom": 90}, {"atoms": "Si6–O7", "group": "OH", "length_ang": 1.665, "bond_order": 0.72, "charge": -0.92, "hydrogen_bonds_accepted": 0, "angle_from_the_leaving_atom": 87}, {"atoms": "Si6–O8", "group": "O", "length_ang": 1.582, "bond_order": 0.97, "charge": -1.13, "hydrogen_bonds_accepted": 1, "angle_from_the_leaving_atom": 95}, {"atoms": "Si6–O12", "group": "OH₂", "length_ang": 2.038, "bond_order": 0.33, "charge": -0.72, "hydrogen_bonds_accepted": 0, "angle_from_the_leaving_atom": 172}]}, {"point": "saddle 5", "what": "Between the two ends of its descents, H30 moves from O14 to O8.", "unstable_mode_per_cm": "627i", "that_mode_mostly_changes": ["O14–H30", "O8–H30"], "free_energy_at_25_C_kJ_per_mol": {"ωB97M-V": 77.2, "PBE0-D3(BJ)": 68.8, "r²SCAN-D4": 58.6, "LC-ωPBE-D3(BJ)": 73.4, "ωB97M-V in C-PCM": 80.2}, "energy_without_thermal_terms_by_ωB97M-V_kJ_per_mol": 15.6, "centre": "Si6", "centre's_charge": 1.85, "centre's_neighbours": [{"atoms": "Si6–N9", "group": "NH₂(Si), which leaves", "length_ang": 1.98, "bond_order": 0.41, "charge": -0.94, "hydrogen_bonds_accepted": 0}, {"atoms": "Si6–O5", "group": "O(Si)", "length_ang": 1.65, "bond_order": 0.67, "charge": -1.03, "hydrogen_bonds_accepted": 0, "angle_from_the_leaving_atom": 90}, {"atoms": "Si6–O7", "group": "OH", "length_ang": 1.66, "bond_order": 0.74, "charge": -0.91, "hydrogen_bonds_accepted": 0, "angle_from_the_leaving_atom": 87}, {"atoms": "Si6–O8", "group": "OH", "length_ang": 1.609, "bond_order": 0.84, "charge": -1.02, "hydrogen_bonds_accepted": 0, "angle_from_the_leaving_atom": 93}, {"atoms": "Si6–O12", "group": "OH₂", "length_ang": 1.951, "bond_order": 0.38, "charge": -0.71, "hydrogen_bonds_accepted": 0, "angle_from_the_leaving_atom": 174}], "other_changing_bonds": [{"atoms": "O8–H30", "length_ang": 1.156, "bond_order": 0.47}, {"atoms": "O14–H30", "length_ang": 1.271, "bond_order": 0.38}]}, "intermediate 1", "saddle 2", "intermediate 2", "saddle 3", "the products' complex"], "barrier_at_25_C_kJ_per_mol": {"ωB97M-V": 80.5, "PBE0-D3(BJ)": 81.7, "r²SCAN-D4": 76.8, "LC-ωPBE-D3(BJ)": 81.8, "ωB97M-V in C-PCM": 84.9}}, "net_reaction": {"about": "That bond's reaction with the neutral reagent, between separate molecules in the continuum with no explicit water, each at 1 mol/L but for water, which is pure. Against eight measured equilibria, ωB97M-V's net reactions are 28 kJ/mol (109%) too favourable for the four in which HF replaces a borate's OH, and 6 (47%) off on average for the rest.", "smiles": "O + O[Si](O)(O)O[Si](O)(O)N[SiH3] >> N[SiH3] + O[Si](O)(O)O[Si](O)(O)O", "free_energy_at_25_C_kJ_per_mol": {"ωB97M-V": -32.7, "PBE0-D3(BJ)": -29.1, "r²SCAN-D4": -35.7, "LC-ωPBE-D3(BJ)": -27.0, "CCSD(T)": -32.6, "ωB97M-V in C-PCM": -38.5}, "energy_without_thermal_terms_by_ωB97M-V_kJ_per_mol": -17.8}, "other_saddles_or_held_points": {"about": "These are the structures' own B3LYP-D4 energies, with no thermal terms, above the reactants' complex. None is on the paths above.", "list": [{"between": ["the reactants' complex", "an adduct"], "is_a_saddle": true, "energy_kJ_per_mol": 62.8, "changing_bonds_ang": ["Si–O 2.21"]}, {"between": ["the reactants' complex", "intermediate 2"], "is_a_saddle": true, "energy_kJ_per_mol": 87.4, "changing_bonds_ang": ["Si–O 2.60"]}, {"between": ["the reactants' complex", "an adduct"], "is_a_saddle": true, "energy_kJ_per_mol": 88.3, "changing_bonds_ang": ["O–H 1.51", "O–H 1.22", "O–H 1.04", "O–H 1.20"]}, {"between": ["intermediate 2", "an adduct"], "is_a_saddle": true, "energy_kJ_per_mol": 88.8, "changing_bonds_ang": ["N–H 1.39", "O–H 1.15"]}, {"between": ["an adduct", "an adduct"], "is_a_saddle": true, "energy_kJ_per_mol": 95.7, "changing_bonds_ang": ["O–H 1.50", "O–H 1.25", "O–H 1.05", "O–H 1.17"]}]}, "starts_in_the_search": 10118, "series": ["Si(OH)₂R–NHSiH₃, in which what changes is the group R on the centre", "Si(OSi(OH)₃)(OH)₂–NHSiH₃ with each etchant"], "structures_ang": {"the separate cluster": ["O -2.575 -1.842 -0.080", "Si -1.360 -1.075 -0.852", "O -0.640 -1.980 -2.007", "O -1.985 0.238 -1.595", "O -0.277 -0.688 0.290", "Si 0.190 0.273 1.528", "O 0.645 -0.624 2.820", "O -1.072 1.108 2.158", "N 1.421 1.245 0.867", "Si 2.025 1.239 -0.762", "H -3.312 -2.202 -0.596", "H -0.121 -2.755 -1.745", "H -1.404 0.783 -2.149", "H 1.427 -1.189 2.734", "H -1.462 1.815 1.622", "H 1.875 1.906 1.500", "H 2.972 2.371 -0.892", "H 2.731 -0.025 -1.098", "H 0.921 1.402 -1.743"], "the reactants' complex": ["O -0.305 -0.997 2.460", "Si -0.629 0.428 1.738", "O 0.683 1.401 1.690", "O -1.737 1.262 2.601", "O -1.197 0.168 0.230", "Si -0.877 -0.393 -1.275", "O 0.689 -0.044 -1.656", "O -1.021 -2.018 -1.349", "N -2.019 0.372 -2.277", "Si -3.199 1.557 -1.812", "O 1.289 2.443 -0.824", "O 2.614 -1.449 -0.291", "O 0.564 -2.907 0.725", "O 3.052 0.237 1.823", "H 0.013 -1.748 1.897", "H 1.583 0.971 1.800", "H -2.640 0.917 2.655", "H 0.956 0.900 -1.480", "H -0.485 -2.517 -0.686", "H -1.991 0.147 -3.272", "H -2.570 2.763 -1.213", "H -4.166 1.022 -0.820", "H -3.932 1.953 -3.039", "H 0.653 3.116 -1.112", "H 1.044 2.239 0.108", "H 3.332 -1.775 -0.855", "H 2.000 -0.949 -0.885", "H 1.437 -2.565 0.410", "H 0.709 -3.823 1.007", "H 3.163 -0.302 2.621", "H 2.986 -0.411 1.079"], "saddle 1": ["O -1.760 -1.819 0.147", "Si -1.087 -1.011 1.439", "O 0.161 -1.703 2.114", "O -2.269 -0.708 2.551", "O -0.676 0.426 0.732", "Si 0.507 1.145 -0.110", "O 1.379 0.271 -1.159", "O 1.083 2.553 0.494", "N -0.590 1.941 -1.389", "Si -1.640 3.337 -0.884", "O 3.209 -1.459 -0.276", "O 1.891 0.231 1.571", "O 1.667 -3.392 0.781", "O -2.229 -0.259 -2.096", "H -2.149 -2.694 0.293", "H -2.097 -0.892 -1.353", "H -3.100 -0.324 2.233", "H 2.077 -0.375 -0.864", "H -1.202 1.162 -1.745", "H -0.022 2.220 -2.201", "H -2.158 3.030 0.461", "H -0.795 4.544 -0.903", "H -2.728 3.423 -1.879", "H 3.906 -1.785 -0.864", "H 2.704 -2.257 0.045", "H 1.338 -0.545 1.894", "H 2.681 -0.182 1.178", "H 1.041 -2.778 1.282", "H 1.112 -3.846 0.129", "H 1.667 2.471 1.263", "H -1.918 -0.727 -2.885"], "intermediate 1": ["O -2.784 0.606 -1.270", "Si -1.798 -0.413 -0.419", "O -1.696 -1.863 -1.247", "O -2.304 -0.533 1.072", "O -0.255 0.143 -0.555", "Si 1.197 0.348 0.177", "O 1.245 1.006 1.701", "O 2.560 0.012 -0.697", "N 1.281 2.164 -0.535", "Si 0.694 2.383 -2.236", "O 0.666 -3.196 -0.877", "O 1.220 -1.376 0.908", "O -1.551 1.690 2.456", "O -0.650 -1.802 2.607", "H -2.557 0.780 -2.196", "H -2.495 -2.408 -1.290", "H -1.368 -1.317 2.071", "H 1.385 0.405 2.448", "H 2.242 2.513 -0.436", "H 0.725 2.763 0.088", "H 1.371 3.588 -2.763", "H -0.763 2.591 -2.176", "H 1.068 1.195 -3.022", "H -0.208 -2.811 -1.131", "H 1.211 -3.154 -1.678", "H 1.102 -2.119 0.228", "H 0.531 -1.566 1.649", "H -1.893 0.893 1.971", "H -0.589 1.642 2.311", "H 2.955 -0.864 -0.587", "H -0.544 -1.297 3.428"], "saddle 2": ["O -2.296 -1.008 0.528", "Si -0.811 -1.238 1.208", "O 0.011 -2.472 0.619", "O -1.087 -1.453 2.822", "O 0.046 0.153 1.024", "Si 1.022 1.085 0.105", "O 1.475 0.589 -1.417", "O 1.424 2.591 0.676", "N -0.522 1.927 -0.763", "Si -1.677 2.841 0.278", "O -1.795 -0.377 -2.097", "O 2.506 0.310 0.894", "O -0.063 -2.477 -2.053", "O 2.444 -2.112 0.949", "H -2.285 -0.770 -0.429", "H 2.699 -2.445 1.824", "H -1.581 -0.761 3.286", "H 2.261 0.026 -1.467", "H -1.015 1.177 -1.283", "H -0.164 2.553 -1.494", "H -1.628 2.317 1.653", "H -1.275 4.261 0.226", "H -3.029 2.661 -0.297", "H -1.192 -1.152 -2.247", "H -2.465 -0.411 -2.795", "H 2.519 -0.858 0.948", "H 3.377 0.613 0.592", "H -0.434 -3.320 -2.354", "H -0.026 -2.545 -1.053", "H 2.163 2.631 1.299", "H 1.398 -2.334 0.821"], "intermediate 2": ["O -2.315 -1.273 0.544", "Si -0.816 -1.320 1.185", "O 0.023 -2.502 0.413", "O -0.951 -1.594 2.796", "O -0.048 0.093 1.050", "Si 1.030 1.062 0.244", "O 1.581 0.572 -1.267", "O 1.181 2.624 0.817", "N -0.532 1.820 -0.783", "Si -1.737 2.772 0.152", "O -2.133 -0.430 -2.019", "O 2.466 0.438 1.012", "O 0.250 -1.685 -2.341", "O 2.674 -2.261 0.721", "H -2.379 -1.003 -0.408", "H 3.033 -2.637 1.539", "H -1.388 -2.406 3.092", "H 2.479 0.208 -1.243", "H -1.015 1.057 -1.284", "H -0.139 2.410 -1.526", "H -1.799 2.279 1.539", "H -1.336 4.191 0.096", "H -3.053 2.590 -0.504", "H -2.811 -0.541 -2.702", "H -1.339 -0.942 -2.319", "H 2.490 0.541 1.974", "H 2.695 -1.277 0.853", "H 0.757 -0.882 -2.090", "H 0.176 -2.170 -1.493", "H 1.946 2.779 1.389", "H 1.010 -2.512 0.562"], "saddle 3": ["O -2.251 -1.027 0.474", "Si -0.791 -1.229 1.154", "O -0.018 -2.450 0.376", "O -1.000 -1.513 2.754", "O 0.131 0.106 1.100", "Si 1.284 1.006 0.384", "O 1.641 0.625 -1.188", "O 1.281 2.584 0.853", "N -0.693 1.896 -0.840", "Si -1.851 2.746 0.168", "O -2.288 -0.627 -2.183", "O 2.708 0.403 1.069", "O 0.259 -1.563 -2.352", "O 2.643 -2.386 0.782", "H -2.320 -0.903 -0.511", "H 2.937 -2.809 1.603", "H -1.581 -2.239 3.022", "H 2.557 0.332 -1.320", "H -1.088 1.091 -1.332", "H -0.269 2.495 -1.551", "H -1.904 2.143 1.517", "H -1.421 4.159 0.264", "H -3.221 2.697 -0.409", "H -2.924 -1.158 -2.686", "H -1.394 -1.000 -2.399", "H 2.828 0.534 2.021", "H 2.786 -1.421 0.925", "H 0.748 -0.759 -2.075", "H 0.187 -2.074 -1.520", "H 2.066 2.869 1.347", "H 0.961 -2.526 0.552"], "the products' complex": ["O -0.587 -0.940 1.247", "Si -0.871 -1.483 -0.273", "O -0.299 -3.003 -0.492", "O -2.466 -1.476 -0.560", "O -0.053 -0.577 -1.349", "Si 0.875 0.703 -1.748", "O 2.081 0.263 -2.755", "O 1.643 1.300 -0.438", "N 2.019 -1.050 1.983", "Si 2.996 -2.129 1.008", "O -0.361 1.821 1.392", "O -0.062 1.814 -2.496", "O -3.874 0.779 -0.594", "O -1.916 2.684 -0.678", "H 0.375 -1.024 1.562", "H -0.656 -3.715 0.059", "H -2.988 -0.624 -0.543", "H 1.863 -0.133 -3.611", "H 1.068 1.577 0.313", "H 2.039 -1.250 2.986", "H 4.453 -2.029 1.291", "H 2.550 -3.512 1.295", "H 2.767 -1.793 -0.414", "H -0.583 0.871 1.525", "H -0.288 2.214 2.274", "H 2.239 -0.058 1.862", "H -0.791 2.197 -1.947", "H -3.225 1.525 -0.617", "H -4.380 0.910 0.223", "H -2.155 3.624 -0.664", "H -1.413 2.515 0.157"], "saddle 4": ["O -2.891 1.343 0.631", "Si -1.821 0.109 0.489", "O -2.122 -0.671 -0.902", "O -2.053 -0.830 1.821", "O -0.296 0.622 0.603", "Si 1.263 0.705 0.083", "O 2.325 1.219 1.240", "O 1.669 -0.010 -1.258", "N 1.065 2.506 -0.581", "Si 0.298 2.606 -2.221", "O 0.072 -1.268 3.518", "O 1.551 -1.276 1.191", "O 0.481 -3.399 -0.196", "O -0.031 -1.649 -2.204", "H -3.064 1.889 -0.151", "H -1.373 -1.064 -1.436", "H -2.931 -1.199 1.999", "H 2.719 0.515 1.774", "H 1.996 2.943 -0.616", "H 0.542 3.069 0.103", "H 1.334 2.288 -3.218", "H -0.179 3.997 -2.383", "H -0.835 1.666 -2.247", "H -0.761 -1.088 3.027", "H 0.223 -0.476 4.056", "H 1.180 -2.047 0.694", "H 1.080 -1.283 2.060", "H 0.237 -2.902 -1.015", "H -0.364 -3.644 0.210", "H 0.693 -0.982 -1.900", "H -0.007 -1.691 -3.171"], "intermediate 3": ["O -3.042 1.187 0.728", "Si -1.908 0.042 0.402", "O -2.219 -0.544 -1.086", "O -2.110 -1.121 1.532", "O -0.424 0.684 0.514", "Si 1.183 0.630 0.116", "O 2.203 1.225 1.291", "O 1.632 -0.027 -1.251", "N 1.073 2.476 -0.589", "Si 0.361 2.584 -2.240", "O 0.373 -3.248 -0.239", "O 1.339 -1.147 1.104", "O -0.120 -1.143 3.430", "O -0.076 -1.577 -2.311", "H -3.151 1.904 0.085", "H -1.473 -0.952 -1.605", "H -1.466 -1.148 2.276", "H 2.588 0.564 1.883", "H 2.025 2.863 -0.600", "H 0.559 3.064 0.079", "H 1.420 2.271 -3.215", "H -0.104 3.979 -2.425", "H -0.783 1.661 -2.325", "H 0.149 -2.796 -1.090", "H -0.482 -3.494 0.148", "H 0.992 -1.940 0.603", "H 0.894 -1.171 1.986", "H -0.059 -0.349 3.985", "H -0.055 -1.893 4.043", "H 0.658 -0.937 -1.959", "H 0.022 -1.646 -3.271"], "saddle 5": ["O -3.088 1.259 0.623", "Si -1.951 0.091 0.403", "O -2.183 -0.577 -1.056", "O -2.207 -0.983 1.610", "O -0.461 0.733 0.550", "Si 1.135 0.608 0.149", "O 2.244 1.182 1.242", "O 1.516 -0.042 -1.273", "N 1.092 2.444 -0.591", "Si 0.338 2.581 -2.224", "O 0.496 -3.227 -0.271", "O 1.263 -1.113 1.057", "O -0.109 -1.183 3.392", "O -0.103 -1.592 -2.194", "H -3.210 1.905 -0.088", "H -1.399 -0.993 -1.558", "H -1.517 -1.067 2.306", "H 2.627 0.523 1.839", "H 2.059 2.789 -0.633", "H 0.625 3.061 0.085", "H 1.365 2.241 -3.225", "H -0.090 3.990 -2.389", "H -0.831 1.689 -2.285", "H 0.217 -2.736 -1.107", "H -0.322 -3.586 0.106", "H 0.966 -1.943 0.556", "H 0.836 -1.158 1.952", "H 0.011 -0.434 3.999", "H -0.045 -1.978 3.945", "H 0.780 -0.784 -1.765", "H -0.055 -1.700 -3.154"]}, "run_times": ["search by a learned potential (OrbMol-v2) plus a model of solvation (31 atoms): 1,073 s on 32 vCPUs (AMD EPYC).", "convergence of saddles, with the descents to their ends, by B3LYP-D4 in C-PCM water, in PySCF, 10 runs (31 atoms): 447 to 2,694 s each on 16 vCPUs (AMD EPYC, Intel Xeon).", "relaxation of the lowest candidates by B3LYP-D4 in C-PCM water, in PySCF, 6 runs (31 atoms): 48 to 1,200 s each on 16 vCPUs (AMD EPYC).", "vibrations by B3LYP-D4 in C-PCM water, in PySCF, 10 runs (31 atoms): 844 to 1,088 s each on 32 vCPUs (AMD EPYC, Intel Xeon).", "search by a learned potential (OrbMol-v2) plus a model of solvation, 3 runs (12 to 19 atoms): 152 to 287 s each on 16 vCPUs (AMD EPYC).", "relaxation of the lowest candidates by B3LYP-D4 in C-PCM water, in PySCF, 2 runs (15 to 19 atoms): 308 to 333 s each on 8 vCPUs (AMD EPYC, Intel Xeon).", "vibrations by B3LYP-D4 in C-PCM water, in PySCF, 2 runs (15 to 19 atoms): 172 to 496 s each on 16 vCPUs (AMD EPYC).", "relaxation of the lowest candidates by B3LYP-D4 in C-PCM water, in PySCF, 3 runs (3 to 12 atoms): 17 to 133 s each on 4 vCPUs (AMD EPYC).", "vibrations by B3LYP-D4 in C-PCM water, in PySCF, 3 runs (3 to 12 atoms): 7 to 235 s each on 4 vCPUs (AMD EPYC, Intel Xeon).", "search by a learned potential (OrbMol-v2) plus a model of solvation, 2 runs (3 to 7 atoms): 10 to 22 s each on 4 vCPUs (AMD EPYC).", "def2-TZVPD single points in PySCF, in four functionals in SMD water, and in ωB97M-V also in C-PCM and a vacuum, 10 runs (31 atoms): 779 to 1,064 s each on 8 vCPUs (AMD EPYC, Intel Xeon).", "def2-TZVPD single points in PySCF, in four functionals in SMD water, and in ωB97M-V also in C-PCM and a vacuum, 5 runs (3 to 19 atoms): 18 to 468 s each on 4 vCPUs (AMD EPYC)."]}